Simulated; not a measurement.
{"formula": "Y2Ti2O7", "space_group": "Fd-3m", "property": "relaxed structure and ground state", "method": {"name": "r²SCAN+D3", "program": "dft", "in_general": "The crystal is relaxed with density functional theory in a plane-wave PAW code, using r²SCAN+D3, with spin. That is r²SCAN, a meta-GGA functional, with the D3(BJ) correction for dispersion forces. DFT starts from a learned potential's guess (PET-MAD or PET-OMat) where that lies near the starting structure, and from the starting structure too where the guess goes far. A few collinear magnetic orders are tried wherever a moment survives, and the relaxation keeps the starting symmetry unless such an order lowers it. All this is at 0 K, for perfectly ordered crystals, without zero-point energy, spin–orbit coupling or a Hubbard U. D3 adds an attraction between pairs of atoms, whose strength goes by their elements and their numbers of neighbours. It is used with Becke–Johnson damping and without its three-body term. D4 has one, but its pair terms differ too, since they depend on charges and have other fitted numbers. In the binding between layers, chains or molecules, that difference outweighed the triples in about half of 38 crystals that we compared. For some elements the pairs' strength can change abruptly with the number of neighbours, which put steps of up to 75 meV per atom in the energies of their measured crystals as we scaled the cells. Such steps turned up with Cr, Mn, Fe, Co, Ni, Ge, Mo, Tc, Ru, Pd, In, Sn, W, Re, Tl and Pb, though seldom with some of them."}, "values": {"volume_Å3_per_atom": 11.59, "density_g_per_cm3": 5.02, "formation_energy_eV_per_atom": -3.682, "band_gap_eV": 3.31, "least_direct_gap_eV": 3.32, "magnetic_order": "none"}, "structure": {"origin_choice": 2, "cell": {"a": 10.067}, "sites": [["Y", "16c", 0, 0, 0], ["Ti", "16d", 0.5, 0.5, 0.5], ["O", "8a", 0.125, 0.125, 0.125], ["O", "48f", 0.4202, 0.125, 0.125]], "relaxed_in": "r²SCAN+D3", "starting_structure": "a measured one from the Crystallography Open Database", "before_relaxation": {"space_group": "Fd-3m", "origin_choice": 2, "cell": {"a": 10.099}, "sites": [["Y", "16c", 0, 0, 0], ["Ti", "16d", 0.5, 0.5, 0.5], ["O", "8a", 0.125, 0.125, 0.125], ["O", "48f", 0.4247, 0.125, 0.125]]}}, "measured": ["Measured at 293 K: a = 10.099 Å (Chtoun et al., European Journal of Solid State and Inorganic Chemistry 34, 553, 1997; COD 4030878). The relaxed volume is 0.9% smaller. In the measured cell, the relaxed fractional coordinates put every atom within 0.05 Å of its measured place."], "notes_on_the_results": {"notes": ["Relaxed Y₂Ti₂O₇: space group Fd-3m, 22 atoms in the primitive cell, 11.59 Å³ per atom, 5.02 g/cm³", "Neighbours: Y has 8 O (2 at 2.18 and 6 at 2.47 Å, the nearest two 180° apart). Ti has 6 O at 1.95 Å [TiO₆ octahedron, angles 83 to 97°]. O1 has 4 Y at 2.18 Å. O2 has 2 Ti at 1.95 Å (131° apart) and 2 Y at 2.47 Å. The shortest Y–Y distance is 3.56 Å, Y–Ti 3.56 Å and Ti–Ti 3.56 Å.", "Formation energy: −3.682 eV per atom, from hcp Y (space group P6_3/mmc, ferromagnetic in r²SCAN+D3, unlike the real metal; the moments lower it by about 40 meV per atom), ω-Ti (space group P6/mmm; r²SCAN+D3 puts this form 22 meV per atom lower than hcp Ti) and O₂ molecules.", "Magnetism: no moments survive from a start with parallel spins.", "Band gap (r²SCAN+D3): 3.31 eV, indirect, from X to Γ. The least direct gap is 3.32 eV, at Γ."]}, "run_times": {"this_calculation": ["r²SCAN+D3 single point, 2 runs (22 atoms): 16 s (6×6×6 k-mesh) and 26 s (4×4×4 k-mesh, spin-polarised) on 4 vCPUs.", "r²SCAN+D3 relaxation (22 atoms, 4×4×4 k-mesh, 5 steps): 34 s on 4 vCPUs (AMD EPYC).", "r²SCAN+D3 single point with band energies, 2 runs (22 atoms, 4×4×4 k-mesh): 9 s (bands at 5 k-points) and 10 s (bands at 20 k-points) on 4 vCPUs (AMD EPYC).", "s-dftd3, D3 dispersion energies at several volumes (22 atoms): 1 s on 4 vCPUs (AMD EPYC).", "Together these used 6.4 vCPU-minutes."]}}